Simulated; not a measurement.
{"formula": "Li2AgSbBr6", "space_group": "R3", "property": "orbital make-up of the electronic states", "method": {"name": "r²SCAN+rVV10, with Löwdin's projections of the states", "program": "our DFT code", "known_error": "In our tests on 61 crystals, our DFT code and VASP agreed within 0.05 eV on a centre and 1 point on a share nine times in ten, but another choice of orbitals often changes a share by 10 to 60% of itself, and typically moves a centre by 0.1 eV, or by 0.3 for an early metal's d and 0.7 for a metal's p."}, "notes": ["Our DFT code projects the states on free atoms' orbitals, made orthogonal by Löwdin's method, and our own script averages over energy, so counts and shares are approximate.", "A shell's centre is the mean energy of the middle 80% of its filled states, over all its element's atoms, and its marks are the means around their 10% and 90% points. Its count includes its share of the bonds, so a formally empty shell has one too.", "Energies are from the valence-band top, and states are counted down to −12 eV, or −17 for Sb 5s, Sb 5p and Br 4p. A shell may have gaps between its marks, so its centre is a mean and needn't be a level. Weight in a distant band can pull a mark far out, and the centre too.", "The shares of the highest filled and the lowest empty state are means over any states that are degenerate with them. Those within 0.3 eV can differ, since a flatter band nearby can outweigh that state.", "The rest of the states lies in shells that aren't named, such as most elements' outer s, or in no orbital, as between the atoms. Most metals' empty p shells aren't projected on, so their neighbours' counts and shares take in part of that weight.", "These states are calculated without spin–orbit coupling, which would split Br 4p and Sb 5p.", "The remaining notes are on the crystal's structure and ground state.", "r²SCAN+rVV10 puts Cu's and Ag's filled d levels too high, so such a compound's gap is typically 1 to 2 eV too narrow, and can close."], "values": {"filled_shells": {"Ag 4d": {"electrons_per_atom": 9.9, "centre_eV": -2.27, "lower_mark_eV": -3.5, "upper_mark_eV": -0.8}, "Sb 5s": {"electrons_per_atom": 2.0, "centre_eV": -7.85, "lower_mark_eV": -11.3, "upper_mark_eV": -0.5}, "Sb 5p": {"electrons_per_atom": 2.1, "centre_eV": null, "lower_mark_eV": null, "upper_mark_eV": -2.3}, "Br 4p": {"electrons_per_atom": 5.5, "centre_eV": -2.4, "lower_mark_eV": -4.2, "upper_mark_eV": -0.9}}, "shares_within_0.3_eV_of_the_valence_band_top_percent": {"Br 4p": 68, "Ag 4d": 19, "Sb 5s": 11, "Sb 5p": 1, "the rest": 1}, "shares_within_0.3_eV_of_the_conduction_band_bottom_percent": {"Sb 5p": 53, "Br 4p": 24, "the rest": 22}, "shares_of_the_highest_filled_state_percent": {"Br 4p": 67, "Ag 4d": 21, "Sb 5s": 11, "the rest": 1}, "shares_of_the_lowest_empty_state_percent": {"Sb 5p": 52, "Br 4p": 21, "the rest": 27}}, "structure": {"cell": {"a": 6.923, "c": 19.027}, "sites": [["Li", "3a", 0, 0, 0], ["Li", "3a", 0, 0, 0.4866], ["Ag", "3a", 0, 0, 0.19], ["Sb", "3a", 0, 0, 0.6776], ["Br", "9b", 0.0133, 0.321, 0.0867], ["Br", "9b", 0.0063, 0.6403, 0.2524]], "relaxed_in": "r²SCAN+rVV10", "starting_structure": "a calculated one from the Alexandria database"}, "ground_state": {"method": "r²SCAN+rVV10", "program": "our DFT code", "energy_above_hull_meV_per_atom": 21, "magnetic_order": "none"}, "notes_on_the_results": {"notes": ["Part of Sb 5p lies far down, among the s bands, which pull its lower mark down to −12.5 eV, and can pull its centre too, which comes out at −4.67 eV, so neither is given as a value."]}, "run_times": {"this_property": ["Our DFT code, r²SCAN+rVV10 single point with density of states (10 atoms, 5×5×5 k-mesh, 10×10×10 k-mesh for the density of states): 50 s on 16 vCPUs (Intel Xeon)."]}}